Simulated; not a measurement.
{"formula": "PrZnSbO", "space_group": "P4/nmm", "property": "relaxed structure and formation energy", "method": {"name": "r²SCAN", "program": "our DFT code", "known_error": "On compounds of trivalent lanthanides with 4f in the core in our tests, it missed measured volumes by 1.5% and five formation enthalpies by 0.1 eV per atom on average. Its competing phases and elements may have used one too. Put on one zero, their energies agreed within 0.13 meV per atom in nine of ten, but about one magnetic run in fifty ended in another state."}, "notes": ["A learned potential took the relaxation's first steps, and DFT finished it. No distortion of lower symmetry was looked for, except any that an order of spins or orbitals brings, so the crystal may be unstable against one.", "The values with spin–orbit coupling rest on a further run, with no atom moved. All the others leave it out.", "The hull is built from a list of measured and predicted phases of these elements, in the same method. Most of those were relaxed by a learned potential and then loosely by DFT, which in a few left the potential's cell as it was.", "Our list of phases has no other structure of this formula, so none was compared.", "Pr is calculated as trivalent, with its 4f electrons held in the core, so their moment and levels are left out. Its PAW file is pslibrary's, regenerated with an added f projector that was set by agreement with VASP.", "Holding 4f in the core leaves false steps in formation energy from one lanthanide to the next. In our tests against measurement, and relative to La₂O₃, the sesquioxides in plain r²SCAN are bound too weakly by 0.4 eV for each Pr, 0.25 for Nd and 0.1 for Sm, and too strongly by up to 0.1 for Tb to Er and 0.2 for Tm. Gd's and Lu's, with 4f in the valence, are 0.15 and 0.2 too weak on that scale. The steps are smaller in alloys. The energy above the hull mostly cancels these steps. A frozen 4f shell overstates the lanthanides' contraction. In our r²SCAN tests against measured cells, insulators' volumes were typically 2% too large with Pr or Nd and 1 to 2% too small with Dy to Tm, against 0.5% too large with Y, La or Lu. Pr's filled 4f level can really lie above the anions' bands, and narrow the gap greatly. Pr₂O₃'s measured optical gap is 3.9 eV (quoted by Boust et al., arXiv:2110.00400), while in our test HSE06 gave 5.3 with Pr's 4f shell frozen.", "With spin–orbit coupling a gap in r²SCAN is usually too narrow, unless the bands are inverted, so it needn't be nearer the real one than the gap without.", "Its values with spin–orbit coupling are our DFT code's without it, plus the changes that VASP finds in r²SCAN, since our DFT code can't add it with our PAW files that hold 4f electrons in the core."], "caution": "Some of these results are doubtful; see the notes after them.", "values": {"formation_energy_eV_per_atom": -1.83, "energy_above_hull_meV_per_atom": 0, "band_gap_eV": 0.38, "gap_is_direct": true, "least_direct_gap_eV": 0.38, "density_g_per_cm3": 6.75, "volume_Å3_per_atom": 21.17, "magnetic_order_without_4f_moments": "none", "formation_energy_with_spin_orbit_eV_per_atom": -1.824, "band_gap_with_spin_orbit_eV": 0.15, "least_direct_gap_with_spin_orbit_eV": 0.15, "dimensions_of_bonding": 3, "is_polar": false, "nearest_neighbours_Å": {"Pr–O": 2.39, "Zn–Sb": 2.71}, "neighbours": {"Pr": "4 O at 2.39 Å, 4 Sb at 3.55 Å and 4 Pr at 3.75 Å [1 more Sb at 4.23 Å]", "Zn": "4 Sb at 2.71 Å and 4 Zn at 2.97 Å", "Sb": "4 Zn at 2.71 Å and 4 Pr at 3.55 Å [1 more Pr at 4.23 Å]", "O": "4 Pr at 2.39 Å [OPr₄ tetrahedron, angles 103 to 123°]"}, "lowest_mixture_of_other_formulas": [{"formula": "Pr2SbO2", "space_group": "I4/mmm", "share_of_atoms": 0.523, "formation_energy_eV_per_atom": -2.804, "structure_is_by_analogy": true}, {"formula": "ZnSb2", "space_group": "P2_1/c", "share_of_atoms": 0.218, "formation_energy_eV_per_atom": -0.097, "structure_is_by_analogy": true}, {"formula": "PrZn13", "space_group": "Fm-3c", "share_of_atoms": 0.191, "formation_energy_eV_per_atom": -0.234, "structure_is_by_analogy": true}, {"formula": "Pr2O3", "space_group": "Ia-3", "share_of_atoms": 0.068, "formation_energy_eV_per_atom": -3.548, "structure_is_from": "the Materials Project"}], "energy_above_that_mixture_meV_per_atom": -56}, "structure": {"origin_choice": 2, "cell": {"a": 4.198, "c": 9.61}, "sites": [["Pr", "2c", 0.25, 0.25, 0.3811], ["Zn", "2a", 0.75, 0.25, 0], ["Sb", "2c", 0.25, 0.25, 0.821], ["O", "2b", 0.75, 0.25, 0.5]], "relaxed_in": "r²SCAN", "before_relaxation": {"source": "a calculated one from the Materials Project", "space_group": "P4/nmm", "origin_choice": 2, "cell": {"a": 4.21, "c": 9.669}, "sites": [["Pr", "2c", 0.25, 0.25, 0.3823], ["Zn", "2a", 0.75, 0.25, 0], ["Sb", "2c", 0.25, 0.25, 0.8187], ["O", "2b", 0.75, 0.25, 0.5]]}}, "notes_on_the_results": {"notes": ["With a gap as narrow as this crystal's, r²SCAN can put the wrong valley lowest, as it does in Ge.", "Through its 4 O, Pr shares edges with 4 Pr, and corners with 4 Pr (Pr–O–Pr 123°). That count leaves out Zn and Sb.", "The formation energy is relative to double hcp Pr, hcp Zn, rhombohedral Sb and O₂ molecules.", "The relaxed crystal is itself among the listed phases, one from the Materials Project, and the Materials Project or the COD lists a sample in its space group.", "No moments survive from a start with parallel spins.", "The band gap is direct, at Γ.", "In VASP's r²SCAN, the gap with spin–orbit coupling is 0.15 eV, against 0.37 eV without it. Its band edges weren't searched for again with spin–orbit coupling, so its gap with that may be too wide. Its two gaps alone don't show whether spin–orbit coupling has inverted the bands.", "Without spin–orbit coupling, a narrow gap in r²SCAN of a compound of Sb, Te, Hg or Tl can be too wide as well as too narrow."]}, "run_times": {"relaxation_and_ground_state": ["Our DFT code, r²SCAN single point, 4 runs (8 atoms): from 6 s (72 k-points, light settings) to 11 s (256 k-points) on 4 vCPUs (AMD EPYC), summing to 33 s.", "Our DFT code, r²SCAN relaxation (8 atoms, 100 k-points, 6 steps): 12 s on 4 vCPUs (AMD EPYC).", "Our DFT code, r²SCAN single point with band energies, 3 runs (8 atoms, 128 k-points): from 8 s (bands at 3 k-points) to 15 s (bands at 91 k-points) on 4 vCPUs (AMD EPYC), summing to 31 s."]}}